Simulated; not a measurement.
{"formula": "C12H10Cu3N36O2", "space_group": "P-1", "property": "electric field gradients and quadrupole couplings", "method": {"name": "r²SCAN+rVV10", "program": "dft", "known_error": "In our tests on 74 crystals, none a known magnet or with a U, 83 quadrupole couplings lay typically 10% from the measured ones, but small ones can be far off, and in four salts with nearly degenerate d orbitals Fe's Mössbauer splittings were mostly 1.6 to 3 times too large."}, "notes": ["The gradients are for atoms at rest. Vzz is the tensor's principal value of largest size. A coupling is the size of eQVzz/h, for the isotope's tabulated quadrupole moment Q (Stone, IAEA, INDC(NDS)-0833, 2021). A site's number counts its element's sites in the structure's order.", "The gradients are those of the magnetic state, whose order, uneven filling of the orbitals or slight distortion can give a site a gradient or an asymmetry that the structure's symmetry forbids. Where it makes a site's atoms differ, the largest is given. An NQR line leaves out the hyperfine field of that order, which would split it.", "Our tests had no ²H, and no ¹⁴N in a molecule. Where water or a CH₃, NH₃ or NH₄ group turns, a measured coupling is an average, and can be far smaller.", "The remaining notes are on the crystal's structure and ground state.", "r²SCAN binds monovalent Cu in oxides too weakly against divalent Cu and the metal, by about 0.1 eV for each Cu atom in our test against measurement. So it makes Cu₂O unstable against CuO and Cu, though the real one is stable.", "Without a U, the gap in r²SCAN+rVV10 of a compound with moments on an open d shell can be several times too narrow.", "r²SCAN+rVV10 can choose the wrong magnetic order, or give one to a crystal that really has none."], "caution": "Some of these results are doubtful; see the notes after them.", "values": {"sites": {"Cu1": {"Vzz_1e21_V_per_m2": -15.8, "asymmetry": 0.02, "Vzz_axis": "at 88° to its shortest bond (to N)", "isotope": "63Cu", "quadrupole_coupling_size_MHz": 83.8, "highest_NQR_line_MHz": 41.9}, "Cu2": {"Vzz_1e21_V_per_m2": 11.0, "asymmetry": 0.94, "Vzz_axis": "towards a neighbouring N", "isotope": "63Cu", "quadrupole_coupling_size_MHz": 58.7, "highest_NQR_line_MHz": 33.4}, "C1": {"Vzz_1e21_V_per_m2": -1.08, "asymmetry": 0.08}, "C2": {"Vzz_1e21_V_per_m2": 2.21, "asymmetry": 0.49}, "C3": {"Vzz_1e21_V_per_m2": -0.95, "asymmetry": 0.34}, "C4": {"Vzz_1e21_V_per_m2": 2.24, "asymmetry": 0.47}, "C5": {"Vzz_1e21_V_per_m2": 2.63, "asymmetry": 0.24}, "C6": {"Vzz_1e21_V_per_m2": -0.48, "asymmetry": 0.9}, "O": {"Vzz_1e21_V_per_m2": -14.0, "asymmetry": 0.8, "isotope": "17O", "quadrupole_coupling_size_MHz": 8.67, "highest_NQR_line_MHz": 2.37}, "N1": {"Vzz_1e21_V_per_m2": 5.94, "asymmetry": 0.12, "isotope": "14N", "quadrupole_coupling_size_MHz": 2.94, "highest_NQR_line_MHz": 2.29}, "N2": {"Vzz_1e21_V_per_m2": -6.98, "asymmetry": 0.82, "isotope": "14N", "quadrupole_coupling_size_MHz": 3.45, "highest_NQR_line_MHz": 3.3}, "N3": {"Vzz_1e21_V_per_m2": -8.41, "asymmetry": 0.77, "isotope": "14N", "quadrupole_coupling_size_MHz": 4.16, "highest_NQR_line_MHz": 3.92}, "N4": {"Vzz_1e21_V_per_m2": -7.99, "asymmetry": 0.41, "isotope": "14N", "quadrupole_coupling_size_MHz": 3.95, "highest_NQR_line_MHz": 3.36}, "N5": {"Vzz_1e21_V_per_m2": -9.3, "asymmetry": 0.43, "isotope": "14N", "quadrupole_coupling_size_MHz": 4.59, "highest_NQR_line_MHz": 3.94}, "N6": {"Vzz_1e21_V_per_m2": 5.76, "asymmetry": 0.83, "isotope": "14N", "quadrupole_coupling_size_MHz": 2.85, "highest_NQR_line_MHz": 2.73}, "N7": {"Vzz_1e21_V_per_m2": 7.22, "asymmetry": 0.55, "isotope": "14N", "quadrupole_coupling_size_MHz": 3.57, "highest_NQR_line_MHz": 3.17}, "N8": {"Vzz_1e21_V_per_m2": 6.62, "asymmetry": 0.19, "isotope": "14N", "quadrupole_coupling_size_MHz": 3.27, "highest_NQR_line_MHz": 2.61}, "N9": {"Vzz_1e21_V_per_m2": 6.52, "asymmetry": 0.78, "isotope": "14N", "quadrupole_coupling_size_MHz": 3.22, "highest_NQR_line_MHz": 3.05}, "N10": {"Vzz_1e21_V_per_m2": 5.63, "asymmetry": 0.59, "isotope": "14N", "quadrupole_coupling_size_MHz": 2.78, "highest_NQR_line_MHz": 2.5}, "N11": {"Vzz_1e21_V_per_m2": -6.56, "asymmetry": 0.67, "isotope": "14N", "quadrupole_coupling_size_MHz": 3.24, "highest_NQR_line_MHz": 2.98}, "N12": {"Vzz_1e21_V_per_m2": -9.45, "asymmetry": 0.42, "isotope": "14N", "quadrupole_coupling_size_MHz": 4.67, "highest_NQR_line_MHz": 3.99}, "N13": {"Vzz_1e21_V_per_m2": -6.87, "asymmetry": 0.93, "isotope": "14N", "quadrupole_coupling_size_MHz": 3.39, "highest_NQR_line_MHz": 3.34}, "N14": {"Vzz_1e21_V_per_m2": -8.34, "asymmetry": 0.36, "isotope": "14N", "quadrupole_coupling_size_MHz": 4.12, "highest_NQR_line_MHz": 3.47}, "N15": {"Vzz_1e21_V_per_m2": -5.57, "asymmetry": 0.92, "isotope": "14N", "quadrupole_coupling_size_MHz": 2.75, "highest_NQR_line_MHz": 2.7}, "N16": {"Vzz_1e21_V_per_m2": -8.47, "asymmetry": 0.58, "isotope": "14N", "quadrupole_coupling_size_MHz": 4.19, "highest_NQR_line_MHz": 3.74}, "N17": {"Vzz_1e21_V_per_m2": -8.83, "asymmetry": 0.58, "isotope": "14N", "quadrupole_coupling_size_MHz": 4.36, "highest_NQR_line_MHz": 3.91}, "N18": {"Vzz_1e21_V_per_m2": -5.91, "asymmetry": 0.83, "isotope": "14N", "quadrupole_coupling_size_MHz": 2.92, "highest_NQR_line_MHz": 2.8}, "H1": {"Vzz_1e21_V_per_m2": 2.91, "asymmetry": 0.2, "isotope": "2H", "quadrupole_coupling_size_MHz": 0.201, "highest_NQR_line_MHz": 0.161}, "H2": {"Vzz_1e21_V_per_m2": 3.55, "asymmetry": 0.12, "isotope": "2H", "quadrupole_coupling_size_MHz": 0.245, "highest_NQR_line_MHz": 0.191}, "H3": {"Vzz_1e21_V_per_m2": 4.08, "asymmetry": 0.11, "isotope": "2H", "quadrupole_coupling_size_MHz": 0.282, "highest_NQR_line_MHz": 0.219}, "H4": {"Vzz_1e21_V_per_m2": 3.04, "asymmetry": 0.23, "isotope": "2H", "quadrupole_coupling_size_MHz": 0.21, "highest_NQR_line_MHz": 0.17}, "H5": {"Vzz_1e21_V_per_m2": 2.26, "asymmetry": 0.26, "isotope": "2H", "quadrupole_coupling_size_MHz": 0.156, "highest_NQR_line_MHz": 0.127}}}, "structure": {"cell": {"a": 6.278, "b": 7.895, "c": 13.385, "alpha": 73, "beta": 83.78, "gamma": 75.66}, "sites": [["Cu", "1a", 0, 0, 0], ["Cu", "2i", 0.1261, 0.1296, 0.227], ["C", "2i", 0.0314, 0.3789, 0.3633], ["C", "2i", 0.2073, 0.0749, 0.4729], ["C", "2i", 0.3289, 0.7404, 0.2641], ["C", "2i", 0.34, 0.8117, 0.4304], ["C", "2i", 0.3641, 0.8232, 0.594], ["C", "2i", 0.3841, 0.8204, 0.7716], ["O", "2i", 0.1511, 0.2463, 0.9994], ["N", "2i", 0.0303, 0.3514, 0.2695], ["N", "2i", 0.0646, 0.4498, 0.6381], ["N", "2i", 0.0735, 0.4862, 0.7921], ["N", "2i", 0.1112, 0.2546, 0.4538], ["N", "2i", 0.1278, 0.3701, 0.7373], ["N", "2i", 0.1861, 0.861, 0.8172], ["N", "2i", 0.2016, 0.853, 0.1134], ["N", "2i", 0.2141, 0.8928, 0.2033], ["N", "2i", 0.2232, 0.9213, 0.8954], ["N", "2i", 0.2374, 0.9889, 0.3969], ["N", "2i", 0.2657, 0.9991, 0.5716], ["N", "2i", 0.3023, 0.686, 0.1199], ["N", "2i", 0.3844, 0.6115, 0.2143], ["N", "2i", 0.3859, 0.7046, 0.3646], ["N", "2i", 0.4066, 0.7215, 0.5269], ["N", "2i", 0.4327, 0.7396, 0.6915], ["N", "2i", 0.4311, 0.916, 0.8986], ["N", "2i", 0.4627, 0.1477, 0.1793], ["H", "2i", 0.1034, 0.3058, 0.5167], ["H", "2i", 0.1127, 0.3492, -0.0625], ["H", "2i", 0.31, 0.2074, 0.9956], ["H", "2i", 0.468, 0.5742, 0.3987], ["H", "2i", 0.4927, 0.3991, 0.2831]], "relaxed_in": "r²SCAN+rVV10", "starting_structure": "a measured one from the Crystallography Open Database"}, "ground_state": {"method": "r²SCAN+rVV10", "program": "dft", "energy_above_hull_meV_per_atom": 225, "magnetic_order": "ferrimagnetic", "kind_of_order_is_decided_in_this_method": false}, "notes_on_the_results": {"notes": ["By Löwdin's projections, Cu1's d orbitals hold 9.28 electrons, and dxy + dx²−y² − (dxz + dyz)/2 − dz² is −0.62, with z along the axis of Vzz; Cu2's d orbitals hold 9.30 electrons, and dxy + dx²−y² − (dxz + dyz)/2 − dz² is +0.53, with z along the axis of Vzz. These counts move charge from anions to cations, so they compare only between sites with like neighbours, and to about 0.03 electron. A positive imbalance makes Vzz more positive, but uneven p orbitals, which aren't counted, often outweigh it.", "Where the asymmetry is near 1, Vzz's sign and axis say little.", "The remaining notes are on the crystal's structure and ground state.", "The magnetic order is undecided, since the lowest states are too close to rank with confidence."]}, "run_times": {"this_property": ["r²SCAN+rVV10 single point with electric field gradients (63 atoms, 96 k-points, spin-polarised): 4.9 min on 16 vCPUs (Intel Xeon).", "r²SCAN+rVV10 single point (63 atoms, 96 k-points, spin-polarised): 4.4 min on 16 vCPUs (Intel Xeon).", "Together these used 2.5 vCPU-hours."]}}